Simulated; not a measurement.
{"material": "amorphous Hf₆₁Lu₂₉Si₁₀ oxide", "family": "amorphous high-κ oxides", "design": {"base": "Hf", "second": "Si", "second_percent": 10, "third": "Lu", "third_percent": 29, "fourth": null, "fourth_percent": 0, "nitrogen": 0}, "nominal_atomic_percent": {"Hf": 21.37, "Lu": 10.16, "O": 64.97, "Si": 3.5}, "method": "The learned potential PET-MAD-S 1.6 cooled 6 melts of about 99 atoms (starting temperature 4300 to 4500 K) at 96 to 99 K/ps, with its pressure corrected to DFT's, to 45% of their starting temperature, and then to 300 K in a few ps. r²SCAN+rVV10 then relaxed each glass's atoms and volume at 0 K. Springs kept the hot anions from pairing. So fast a quench leaves more disorder than a real glass has, and the composition may really crystallise or unmix. VASP then calculated the cells in r²SCAN+rVV10 at one k-point, without spin. A cell counts as relaxed if no force is over 0.15 eV/Å. A learned potential proposes how the ions follow a strain or a field, and directions in which it slides are pinned. That can leave one cell's modulus a fifth too high. The moduli are Voigt's averages, an upper bound. Neighbours are counted within 1.32 times the cation's usual distance to its three nearest anions, and their means are over the cations. The mean bond length averages each kind of bond's median. The formation energy is from the elements' crystals and molecules, whose runs had their own cutoff and k-meshes, with no correction. The electrons' responses are plain r²SCAN's. The spectrum is of independent electrons on a finer mesh, with the empty bands raised by HSE06's shift. Tauc's line is fitted where α is 30,000 to 200,000 per cm, and no gap is given where it ends well below the cells' lowest transitions. The index is at 633 nm, from ε∞ in a finite field, with that spectrum's dispersion.", "check_against_measurements": {"summary": "Against measurements on dense films and bulk glasses of oxides and oxynitrides, this method's mean error, and its root-mean-square error in a change, were: density 1% low and 5% (45 cases); Young's modulus 18% low and 21% (29 cases); index 1% high and 3% (34 cases); dielectric constant κ 3% low and 37% (76 cases); Tauc gap 13% low and 23% (31 cases, and 1 with no value). Over amorphous materials of all sorts, they were 1% high and 2% for 50 bond lengths, and 1% high and 13% for 53 coordination numbers. No formation energy or thermal conductivity was compared.", "properties": {"density": {"bar": "met", "least_change_taken_as_resolved": "12%"}, "Young's modulus": {"bar": "missed, with an error in a change of 21% (23% among films), against a bar of 11% and 64% for predicting no change", "least_change_taken_as_resolved": "26%"}, "refractive index": {"bar": "missed, with an error in a change of 4.1% among films, against a bar of 3.5% and 19% for predicting no change", "least_change_taken_as_resolved": "7%"}, "dielectric constant κ": {"bar": "missed, with an error in a change of 37% (45% among films), against a bar of 15% and 90% for predicting no change", "least_change_taken_as_resolved": "57%"}, "Tauc gap": {"bar": "missed, with an error in a change of 23%, against a bar of 9% and 39% for predicting no change", "least_change_taken_as_resolved": "26%"}, "mean bond length": {"bar": "missed, with an error in a change of 2.7% among films, against a bar of 2% and 22% for predicting no change", "least_change_taken_as_resolved": "4%"}, "mean coordination number": {"bar": "missed, with an error in a change of 13% (15% among films), against a bar of 10% and 69% for predicting no change", "least_change_taken_as_resolved": "17%"}}}, "density_g_per_cm3": {"mean": 8.675, "standard_error": 0.126, "cells": 6}, "youngs_modulus_gpa": {"mean": 141.092, "standard_error": 5.078, "cells": 6}, "refractive_index": {"mean": 2.006, "standard_error": 0.015, "cells": 4}, "static_dielectric_constant": {"mean": 15.577, "standard_error": 0.791, "cells": 4}, "tauc_gap_ev": {"mean": 5.571, "standard_error": 0.083, "cells": 4}, "mean_coordination": {"mean": 6.101, "standard_error": 0.057, "cells": 6}, "mean_bond_length_angstrom": {"mean": 2.116, "standard_error": 0.005, "cells": 6}, "formation_energy_ev_per_atom": {"mean": -3.668, "standard_error": 0.008, "cells": 6}, "reuss_lower_bound_on_youngs_modulus_gpa": 132.928, "neighbours": {"Hf": {"O": {"number": 6.236, "median_distance_angstrom": 2.1}}, "Lu": {"O": {"number": 6.533, "median_distance_angstrom": 2.253}}, "O": {"Hf": {"number": 2.052, "median_distance_angstrom": 2.1}, "Lu": {"number": 1.016, "median_distance_angstrom": 2.253}, "Si": {"number": 0.22, "median_distance_angstrom": 1.629}}, "Si": {"O": {"number": 4.048, "median_distance_angstrom": 1.629}}}, "spectrum": {"note": "Near and below the gap it includes the defect states that so fast a quench leaves.", "photon_energy_ev": [4.6, 5.1, 5.6, 6.1, 6.6, 7.1, 7.6, 8.1, 8.6], "epsilon_2": [0.0, 0.002, 0.043, 0.355, 1.233, 2.504, 3.688, 4.331, 4.588]}, "notes_on_the_results": {"remarks": ["HSE06's highest filled and lowest empty levels at Γ, which may be a defect's, lie 5.65, 5.62, 5.46, 4.63 eV apart in the cells. It puts the six levels on each side of the gap 1.14 eV further apart, on average, than r²SCAN does.", "Tauc's line is fitted to the cells' mean r²SCAN spectrum of independent electrons, raised by that much, where α is 30,000 to 200,000 cm⁻¹. α first reaches 10,000 cm⁻¹ at 5.75 eV and 100,000 cm⁻¹ at 6.40 eV.", "The cells' own indices are 2.009, 2.027, 1.960, 2.025, and those cells' mean density is 8.766 g/cm³."]}, "run_times": ["melt and quench on the learned potential PET-MAD-S 1.6 (with VASP's single points, to correct its pressure), 6 runs (97 to 100 atoms): 8,935 to 11,709 s each on 4 vCPUs (AMD EPYC).", "r²SCAN+rVV10 relaxation in VASP, 6 runs (97 to 100 atoms): 1,129 to 4,322 s each on 16 vCPUs (AMD EPYC).", "r²SCAN response to a field in VASP, 4 runs (97 to 100 atoms): 2,068 to 3,582 s each on 16 vCPUs (AMD EPYC).", "r²SCAN+rVV10 force constants in VASP, 4 runs (97 to 100 atoms): 780 to 1,662 s each on 16 vCPUs (AMD EPYC).", "r²SCAN+rVV10 elastic constants in VASP, 6 runs (97 to 100 atoms): 1,964 to 4,833 s each on 16 vCPUs (AMD EPYC).", "HSE06 levels in VASP, 4 runs (97 to 100 atoms): 347 to 593 s each on 16 vCPUs (AMD EPYC, Intel Xeon).", "r²SCAN optical spectrum in VASP, 4 runs (97 to 100 atoms): 1,273 to 1,512 s each on 16 vCPUs (AMD EPYC)."]}